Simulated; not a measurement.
{"formula": "Mg4P6ON12", "space_group": "I-43m", "property": "piezoelectric response", "method": {"name": "r²SCAN, from the Berry phases and stresses of strained cells, the Born charges and the vibrations at Γ, at 0 K", "program": "dft", "known_error": "In our tests of r²SCAN on three crystals like wurtzite, d₃₃ was 2 to 20% from the measured one, and a soft crystal's coefficients, or those whose electrons' and atoms' parts largely cancel, can be much further off."}, "notes": ["The coefficients are the independent ones of one domain, in Voigt's notation, with x along a and y in the plane of a and b. e is for a held strain, and d for a free crystal. Both change sign in the inverted crystal.", "The remaining notes are on the crystal's structure and ground state.", "The gap in r²SCAN is typically 20 to 30% too narrow, by our tests."], "structure": {"cell": {"a": 8.091}, "sites": [["Mg", "8c", 0.1487, 0.1487, 0.1487], ["P", "12d", 0.25, 0.5, 0], ["O", "2a", 0, 0, 0], ["N", "24g", 0.139, 0.139, 0.4056]], "relaxed_in": "r²SCAN", "starting_structure": "a guess, made by putting other elements into another crystal's structure, and relaxing or resizing it with learned potentials"}, "values": {"largest_longitudinal_e_C_per_m2": 0.23, "largest_longitudinal_d_pC_per_N": 1.2, "largest_shear_d_pC_per_N": 2.0, "size_of_hydrostatic_d_pC_per_N": 0.0, "largest_longitudinal_g_mV_m_per_N": 17.3, "largest_thickness_coupling_k2_percent": 0.3, "largest_shear_thickness_coupling_k2_percent": 0.6, "largest_clamped_film_e31f_C_per_m2": 0.2, "largest_harvesting_figure_GPa": 0.61, "e_C_per_m2": {"e14": 0.2}, "d_pC_per_N": {"d14": 2.0}, "elastic_constants_GPa": {"C11": 249, "C12": 108, "C44": 101}}, "ground_state": {"method": "r²SCAN", "program": "dft", "energy_above_hull_meV_per_atom": 0, "magnetic_order": "none"}, "notes_on_the_results": {"notes": ["The longitudinal e is largest in size along [111], at +0.23 C/m². Of that, −0.36 comes from the electrons with the atoms held, and +0.59 from the atoms' shifts, to which the vibration at 1031 cm⁻¹ (83% N and 17% P, by kinetic energy) gives +0.61.", "A plate's most nearly longitudinal thickness vibration has a coupling k² of up to 0.3%, with the plate's normal along [111]. Along it, the static permittivity with the cell held is 7.5, and the stiffness against stretching is 289 GPa. A shear thickness vibration's k² is up to 0.6%, with the normal along [110]. Its motion is along (x, y, z) = (0.00, 0.00, 1.00), with an e of 0.20 C/m² in size and a stiffness at zero field of 101 GPa. The static permittivity along that normal is 7.5.", "In a film that its substrate holds in the plane, the transverse coefficient e₃₁,f, which is the charge on its faces for a stretch in the plane, is up to 0.20 C/m² in size, with the film's normal along [001]. With that normal, e₃₁,f is −0.20 C/m² for a stretch along (x, y, z) = (0.71, −0.71, 0.00), against +0.20 for one across that. Of the −0.20, +0.31 comes from the electrons with the atoms held, and −0.51 from the atoms' shifts, to which the vibration at 1031 cm⁻¹ (83% N and 17% P, by kinetic energy) gives −0.53. The harvesting figure e₃₁,f²/ε is up to 0.61 GPa, with the normal along [001], where the film's relative permittivity is 7.5.", "In size, the largest longitudinal d is 1.2 pC/N, along [111]. The largest voltage coefficient g of a plate with electrodes on its faces, which is d over the free crystal's permittivity, both along its normal, is 17.3 mV m/N, along [111]. The largest shear coefficient of any cut is 2.0 pC/N in size, with the field along [001], and the shear in the plane normal to the field. The crystal isn't polar, so an equal pressure on all sides gives no polarisation."]}, "run_times": {"this_property": ["r²SCAN DFPT Γ-point phonons, permittivity and Born charges with their ground state (23 atoms, 32 k-points, further k-points of its own for the field's response): 23 s on 16 vCPUs (AMD EPYC).", "r²SCAN single point with Berry-phase polarisation, 3 runs (23 atoms, 4×4×4 k-mesh): 11 to 17 s each on 4 vCPUs (AMD EPYC), summing to 43 s.", "Together these used 9.0 vCPU-minutes."]}}